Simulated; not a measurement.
{"formula": "Ba2AuAs", "space_group": "Fm-3m", "property": "refractive index and optical absorption", "method": {"name": "r²SCAN+rVV10 by independent particles, moved to HSE06's gap, without excitons, local fields, phonons or spin–orbit coupling", "program": "dft", "known_error": "In our tests on 54 crystals with direct gaps over 1.2 eV, it missed the refractive index measured below the gap by 3% on average, while Abbe numbers were about a quarter too high, and absorption near the edge was often only half the measured."}, "notes": ["Coordinates of k are in the reciprocal axes of the conventional cell."], "caution": "Some of these results are doubtful; see the notes after them.", "values": {"refractive_index_at_long_wavelengths": 3.93, "electronic_permittivity": 15.4, "refractive_index_at_589_nm": 3.14, "abbe_number": null, "onset_of_direct_absorption_at_1_per_μm_eV": 1.23, "onset_above_band_gap_eV": 0.31, "onset_of_direct_absorption_at_10_per_μm_eV": 1.29, "direct_absorption_at_589_nm_per_μm": 41, "efficiency_of_an_ideal_solar_cell_0.5_μm_thick_by_direct_absorption_percent": 22.1}, "structure": {"cell": {"a": 7.918}, "sites": [["Ba", "8c", 0.25, 0.25, 0.25], ["Au", "4a", 0, 0, 0], ["As", "4b", 0.5, 0.5, 0.5]], "relaxed_in": "r²SCAN+rVV10", "starting_structure": "a calculated one from the Open Quantum Materials Database"}, "ground_state": {"method": "r²SCAN+rVV10", "program": "dft", "energy_above_hull_meV_per_atom": 16, "magnetic_order": "none"}, "notes_on_the_results": {"notes": ["Every transition is moved up by 0.15 eV, which makes the least direct gap 1.23 eV, as in HSE06. The band gap in HSE06 is 0.92 eV, and without phonons nothing is absorbed between the two.", "The transition across r²SCAN+rVV10's least direct gap, at a point near k = (0.46, 0, 0), is allowed: its Kane energy 2|p|²/m is 5.36 eV, as a mean over polarisations.", "Up to 8 eV, the mean ε₂, smoothed, has peaks of 24 at 1.7 eV, 19 at 2.6 eV, 18 at 3.0 eV and 10 at 5.8 eV.", "Light of 589 nm lies above the direct gap, so the index there is the real part of a complex one, which we haven't tested and which can change fast with the wavelength. The index rises by 0.4317 from 656 to 486 nm, for an Abbe number of 5.0, which doesn't count, since the crystal absorbs at or near those wavelengths.", "Sunlight (AM1.5G) offers 52.1 mA/cm² above the band gap of 0.92 eV, of which a film 500 nm thick on a mirror, with no reflection at its front, absorbs 38.6 by direct transitions. With only the radiative loss of a perfect absorber with that gap, a film's efficiency would be 22.1%. With so indirect a gap a real film also absorbs with a phonon's help, as silicon does, and could be far more efficient.", "Spin–orbit coupling, which is left out, narrows the least direct gap by 0.07 eV, and may move the onsets by as much.", "The onsets share the error of HSE06's gap. In our tests on 27 semiconductors to which it gave under 1 eV, HSE06 missed the measured gap by 0.2 eV on average.", "The remaining notes are on the crystal's structure and ground state.", "At its size, the gap in r²SCAN+rVV10 is typically 20 to 40% too narrow, by our tests, and can be under half the real one."]}, "run_times": {"this_property": ["HSE06 single point with band energies (4 atoms, 5×5×5 k-mesh, bands at 5 k-points): 12 s on 16 vCPUs (AMD EPYC).", "r²SCAN+rVV10 single point with independent-particle optics, 2 runs (4 atoms, 5×5×5 k-mesh): 8 s (1 k-point for the optics, 18 empty bands) and 36 s (33 empty bands) on 4 vCPUs (AMD EPYC).", "Together these used 6.1 vCPU-minutes."]}}